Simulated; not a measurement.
{"formula": "YbAl3", "space_group": "Pm-3m", "property": "plasma frequency and Fermi velocity", "method": {"name": "r²SCAN", "program": "The DFT code and BoltzTraP2 26.3.1", "known_error": "In our tests on 28 metals, its plasma frequencies missed the measured ones by 13% in the median and were mostly too high, most of all in the magnets Fe and FeSn, at 1.7 and 2.6 times the measured."}, "notes": ["BoltzTraP2 interpolated the bands from 110 irreducible k-points. The sums over the Fermi surface are at 300 K, without spin–orbit coupling. The plasma frequency is Drude's, unscreened. All electrons are taken to have one mean free path λ, which isn't calculated. Correlations that make electrons heavier are left out.", "The remaining notes are on the crystal's structure and ground state.", "r²SCAN binds trivalent Yb too weakly, by about 0.6 eV for each Yb atom beyond its usual error, and divalent YbCl₂ by 0.4, in our tests against measurement. It also puts Yb's filled 4f levels too high, which narrows the gap of a compound of divalent Yb or closes it."], "caution": "The crystal's structure or ground state is in some doubt; see the notes after the results.", "values": {"plasma_frequency_eV": 4.27, "rms_fermi_velocity_1e5_m_per_s": 5.32, "resistivity_times_mean_free_path_1e-16_ohm_m2": 14.9}, "structure": {"cell": {"a": 4.198}, "sites": [["Yb", "1a", 0, 0, 0], ["Al", "3c", 0, 0.5, 0.5]], "relaxed_in": "r²SCAN", "starting_structure": "a calculated one from the Materials Project"}, "ground_state": {"method": "r²SCAN", "program": "dft", "energy_above_hull_meV_per_atom": 0, "magnetic_order": "none"}, "notes_on_the_results": {"notes": ["On their own k-mesh, these sums have 0.46 states per eV and atom at the Fermi level.", "The remaining notes are on the crystal's structure and ground state.", "Learned potentials relaxed some other structures of this formula and put them higher, and DFT didn't calculate them, so one may still be lower.", "Spin–orbit coupling takes the ground state's density of states at the Fermi level from 0.46 to 0.72 per eV per atom. So large a change may come from a sharp peak, and is then unreliable."]}, "run_times": {"this_property": ["r²SCAN single point with band energies, 3 runs (4 atoms, 686 k-points): from 5 s (bands at 56 k-points) to 10 s (bands at 320 k-points) on 4 vCPUs (AMD EPYC), summing to 20 s.", "BoltzTraP2, band interpolation and Boltzmann transport, 2 runs (4 atoms, 9 bands): 19 s (110 irreducible k-points) and 24 s (56 irreducible k-points) on 4 vCPUs (Intel Xeon).", "Together these used 4.2 vCPU-minutes."]}}